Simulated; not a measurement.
{"formula": "AuOCl", "space_group": "R-3", "property": "refractive index and optical absorption", "method": {"name": "r²SCAN by independent particles, moved to HSE06's gap, without excitons, local fields, phonons or spin–orbit coupling", "program": "dft", "known_error": "In our tests on 54 crystals with direct gaps over 1.2 eV, it missed the refractive index measured below the gap by 3% on average, while Abbe numbers were about a quarter too high, and absorption near the edge was often only half the measured."}, "notes": ["If p, d or f levels of Au form a band edge, spin–orbit coupling mixes them, which can brighten a weak or forbidden transition, though not one that parity forbids.", "The onsets share the error of HSE06's gap. In our tests on 150 semiconductors to which it gave 1 to 4 eV, HSE06 missed the measured gap by 0.3 eV on average, and was up to about 1 eV too narrow in ionic ones.", "Coordinates of k are in the reciprocal axes of the conventional cell.", "The remaining notes are on the crystal's structure and ground state.", "In our tests on compounds of Rh, Ir, Pd, Pt or Au with oxygen or a halogen, the gap in r²SCAN was typically 30 to 50% narrower than HSE06's, which may itself be too wide."], "values": {"refractive_index_at_long_wavelengths": 2.34, "electronic_permittivity": 5.49, "refractive_index_at_589_nm": 2.56, "refractive_index_at_589_nm_by_polarisation": {"across c": 2.47, "along c": 2.73}, "birefringence_at_long_wavelengths": 0.204, "birefringence_at_589_nm": 0.267, "abbe_number": null, "onset_of_direct_absorption_at_1_per_μm_eV": 2.5, "onset_above_band_gap_eV": 0.13, "onset_of_direct_absorption_at_10_per_μm_eV": 2.93, "direct_absorption_at_589_nm_per_μm": 0, "efficiency_of_an_ideal_solar_cell_0.5_μm_thick_by_direct_absorption_percent": 11.7}, "structure": {"cell": {"a": 13.684, "c": 6.468}, "sites": [["Au", "18f", 0.0588, 0.4698, 0.1733], ["O", "18f", 0.0118, 0.5857, 0.1165], ["Cl", "18f", 0.0681, 0.1822, 0.8009]], "relaxed_in": "r²SCAN", "starting_structure": "a measured one from the Crystallography Open Database"}, "ground_state": {"method": "r²SCAN", "program": "dft", "energy_above_hull_meV_per_atom": 0, "magnetic_order": "none"}, "notes_on_the_results": {"notes": ["Every transition is moved up by 1.05 eV, which makes the least direct gap 2.49 eV, as in HSE06. The band gap in HSE06 is 2.37 eV, and without phonons nothing is absorbed between the two.", "The transition across r²SCAN's least direct gap, at a point near k = (0.04, 0.94, 0.06), is weak: its Kane energy 2|p|²/m is 0.04 eV, as a mean over polarisations (0.06 across c and 0.01 along c). That is summed over the 2 transitions within about 0.03 eV of the lowest. The first transition at that point whose mean Kane energy is 1 eV or more lies 2.50 eV higher.", "The polarisations' onsets lie close together: their spread, from where one reaches 1 per μm to where all do, is 0.01 eV.", "Up to 9 eV, the mean ε₂, smoothed, has a peak of 5.6 at 4.1 eV.", "The mean index rises by 0.3168 from 656 to 486 nm, for an Abbe number of 4.9, which doesn't count, since the crystal absorbs at or near those wavelengths.", "Sunlight (AM1.5G) offers 8.0 mA/cm² above the band gap of 2.37 eV, of which a film 500 nm thick on a mirror, with no reflection at its front, absorbs 6.2 by direct transitions. With only the radiative loss of a perfect absorber with that gap, a film's efficiency would be 11.7%."]}, "run_times": {"this_property": ["HSE06 single point with band energies (18 atoms, 54 k-points, bands at 5 k-points): 48 s on 16 vCPUs (AMD EPYC).", "r²SCAN single point with independent-particle optics, 2 runs (18 atoms, 54 k-points): 25 s (1 k-point for the optics, 26 empty bands) and 19 min (68 empty bands) on 4 vCPUs (AMD EPYC).", "Together these used 89 vCPU-minutes."]}}